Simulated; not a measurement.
{"formula": "Sr2PdAl6", "space_group": "P-3m1", "property": "optical response and colour of a metal", "method": {"name": "r²SCAN", "program": "dft", "known_error": "In our tests on 21 metals, its reflectance near 633 nm missed the measured one by 4 percentage points in the median, but by 19 to 28 in copper, TiN and AuAl₂, and in an earlier test by 38 in VN."}, "notes": ["The spectrum is that of independent particles, without local fields or spin–orbit coupling. The free electrons' damping isn't calculated, but taken as 0.1 eV. The transitions between bands are smeared by 0.1 eV, and their lifetimes, which would smooth peaks and dips, are left out.", "A reflectance is a flat surface's at normal incidence, and the colour is that of its mirror reflection in daylight. They and ε are means over polarisations. The film is free-standing and has that mean ε, and the sunlight is AM1.5G. The sphere is far smaller than the wavelength, and a value for a range is a mean over photon energy.", "The lowest plasmon is taken as the first energy at which ε₁ rises through zero with an ε₂ under 2, or under 5 if that zero is sharp. The strongest peak of energy loss can lie far higher. Over 8 eV ε₁ often grazes zero, so the plasmon can be many eV wide, and another zero could have counted. Its energy hasn't been tested against measurement."], "values": {"unscreened_plasma_energy_of_free_electrons_eV": 4.19, "polarisation_of_plasmon_and_onset": "none, as they are those of the mean ε", "lowest_plasmon_eV": 13.13, "interband_onset_eV": null, "reflectance_percent": {"450 nm": 59, "550 nm": 59, "633 nm": 61, "650 nm": 62}, "permittivity_at_633_nm": {"ε1": -7.6, "ε2": 18}, "interband_ε2": {"0.5 eV": 66, "0.75 eV": 61, "1 eV": 45, "1.25 eV": 39, "1.5 eV": 28, "2 eV": 18, "3 eV": 12, "5 eV": 5.0}, "plasmonic_quality_−ε1/ε2_at_633_nm": 0.42, "colour_CIELAB": {"L*": 82, "a*": 2, "b*": 1, "C*": 2}, "sunlight_absorbed_by_an_opaque_piece_percent": 35, "daylight_through_a_10_nm_film_percent": 26, "width_of_hyperbolic_range_eV": 0.0, "absorption_of_a_small_sphere_in_water_um2_per_um3": {"400 to 700 nm": 16, "700 to 1350 nm": 4.5}, "mean_interband_ε2_from_800_to_2500_nm": 47}, "structure": {"cell": {"a": 5.916, "c": 6.295}, "sites": [["Sr", "2d", "1/3", "2/3", 0.1262], ["Pd", "1a", 0, 0, 0], ["Al", "6i", 0.1646, 0.8354, 0.667]], "relaxed_in": "r²SCAN", "starting_structure": "a calculated one from the Alexandria database"}, "ground_state": {"method": "r²SCAN", "program": "dft", "energy_above_hull_meV_per_atom": 108, "magnetic_order": "none"}, "notes_on_the_results": {"notes": ["The free electrons' plasma energy is 4.19 eV (4.1 across c and 4.3 along c). With the transitions between bands, the lowest plasmon lies at 13.13 eV, where the mean ε₁ rises through zero and ε₂, with the free electrons' part, is 0.41.", "The mean ε₂ of the transitions between bands is already over 1 at 0.3 eV, the lowest energy that is looked at, so no onset is given. A clear window, in which it stays under 1 just above the plasmon, is looked for only where the plasmon lies under 5 eV.", "At 633 nm, by axis, ε is −14 + 19i across c and 4.6 + 16i along c. Depending on the polarisation, it reflects 69% across c and 45% along c, a contrast of 24 points.", "The absorption of a small sphere of it in water has no strong, clear peak between 0.5 and 5 eV, but rises to 108 μm² per μm³ by 5 eV. The sphere's plasmon needs ε₁ near −3.5 and a small ε₂.", "From 1.74 eV to 2.55 eV, ε₁ is negative for one polarisation and positive for another. But to count as hyperbolic it has to be larger in size than ε₂ in both, and no such range is 0.05 eV wide. Within that stretch it comes nearest at 2.36 eV, where ε is −8.6 + 14i across c and 6.5 + 17i along c."]}, "run_times": {"this_property": ["r²SCAN single point with independent-particle optics (9 atoms, 448 k-points, 100 bands, k·p interpolation between the k-points): 86 s on 4 vCPUs (Intel Xeon)."]}}